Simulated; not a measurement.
{"material": "amorphous P₂O₅ on InGaAs₂", "family": "amorphous insulators on silicon, germanium and other cubic channels", "design": {"channel": "InGaAs2", "host": "P", "guest": null, "share": 0.4, "nitrogen": 0}, "what": "one periodic stack of amorphous P₂O₅ and InGaAs₂(001), with two interfaces", "formula": "Ga24In24As40O122P44", "method": "A stack is periodic, with two abrupt interfaces on InGaAs₂(001), and has no native oxide, interlayer, hydrogen or fixed charge. Both of the channel's faces end in Ga and In. The insulator has just enough extra anions to take the electrons of the faces' cut bonds. The channel is an unstrained, ordered cell of eight atoms, and not a random alloy. The insulator was melted and quenched between the faces by the learned potential PET-MAD, with every mass set to 25 u, under restraints that keep the channel whole, its back bonds free of anions, the anions apart and the film unpolarised. Then r²SCAN relaxed it for up to about eight steps at one k-point, with the channel's inner planes held, and lined up the two sides by the potentials at their atoms. The insulator's edges are medians over 6 cells of the glass alone, which PET-MAD quenched and r²SCAN relaxed. They are from PBE0 with 1/ε∞ of exact exchange, in one snapshot of PET-MAD's zero-point and 300 K vibrations. The channel's edges are HSE06's at r²SCAN's lattice, with the valence edge raised as spin–orbit coupling raises r²SCAN's. The code is our DFT code, but for the channel's lattice and spin–orbit shift and the glass's ε∞, which are VASP's.", "check_against_measurements": {"summary": "This method failed its check, against internal photoemission from one group on 12 channels and photoemission from seven groups on silicon. Between channels, a change in the insulator's conduction edge over the channel's valence edge was 0.68 eV off (root mean square), where 0.5 was allowed and predicting no change gives 0.70. A change of insulator was 0.69 eV off for electrons, against 0.64, and 0.87 for holes, against 0.92. Without silica, both were about twice as far off as predicting no change. Against internal photoemission, the conduction edges of insulators other than silica lay 0.5 eV too low on silicon, on average, and 0.5 eV too high on germanium. Barriers for holes were 0.7 eV too high on average, and Al₂O₃'s and HfO₂'s on silicon 0.9 to 2.3 eV too high. Nine of the alloy channels weren't compared, SiGe among them. The channel's gap, which the barrier for electrons subtracts, is unchecked, as are the density, the permittivity and the bonds.", "properties": {}}, "caveats": ["The potential feels no long-range field, and it sets where the ions near the interface end up, and so the interface's dipole. Melting eight pairs again in r²SCAN moved their mean barriers by up to 0.7 eV, and the standard errors leave that out.", "A stack has a gap if r²SCAN gives it over 0.3 eV at its one k-point. The others are averaged in, and the mean is unsound if they are the majority.", "By our own rule, a cell is partly crystallised if its cations' strongest Bragg peak is over half a perfect crystal's. Glassy ones have 0.15 to 0.4 of it, and some lie between.", "The hybrid's gaps of these glasses can miss those of real films by about 2 eV either way. Silica's is 9.9 eV against a measured 8.9 (Afanas'ev and Stesmans, 2000)."], "this_stack": {"electron_barrier_ev": null, "hole_barrier_ev": null, "r2scan_gap_at_one_k_point_ev": 0.171}, "mean_of_all_stacks": {"electron_barrier_ev": null, "hole_barrier_ev": null, "percent_with_a_gap": 0.0}, "partly_crystallised": false, "strongest_bragg_peak_of_the_cations": 0.172, "mean_atom_of_the_channel_faces": {"bonds_to_insulator_anions": 2.688, "bonds_to_insulator_cations": 0.062, "bonds_along_the_face": 0.0, "share_with_under_four_bonds": 0.0}, "largest_force_left_ev_angstrom": 0.335, "quench_ps": 14.1, "structure_from_learned_potential": {"lattice_angstrom": [[11.782, 0.0, 0.0], [0.0, 11.782, 0.0], [0.0, 0.0, 39.645]], "sites_fractional": [["Ga", 0.0118, 0.9859, 0.3727], ["In", 0.293, 0.2358, 0.3845], ["Ga", 0.0127, 0.5299, 0.3665], ["In", 0.2448, 0.7338, 0.3735], ["Ga", 0.4998, 0.9922, 0.3543], ["In", 0.7377, 0.2287, 0.3706], ["Ga", 0.496, 0.4817, 0.356], ["In", 0.7392, 0.7683, 0.3824], ["As", 0.1289, 0.3742, 0.3394], ["As", 0.3805, 0.1384, 0.3308], ["As", 0.1241, 0.8688, 0.3336], ["As", 0.3855, 0.6321, 0.3305], ["As", 0.6197, 0.3526, 0.3287], ["As", 0.8917, 0.1178, 0.336], ["As", 0.6284, 0.8607, 0.3299], ["As", 0.8691, 0.6385, 0.3356], ["Ga", 0.0068, 0.2571, 0.2996], ["In", 0.2476, 0.001, 0.2965], ["Ga", 0.9956, 0.7495, 0.2975], ["In", 0.2459, 0.4968, 0.2973], ["Ga", 0.4967, 0.2471, 0.2928], ["In", 0.7567, 0.0026, 0.2964], ["Ga", 0.5019, 0.7493, 0.2944], ["In", 0.753, 0.5015, 0.2972], ["As", 0.1151, 0.125, 0.26], ["As", 0.385, 0.375, 0.26], ["As", 0.1151, 0.625, 0.26], ["As", 0.385, 0.875, 0.26], ["As", 0.6151, 0.125, 0.26], ["As", 0.885, 0.375, 0.26], ["As", 0.6151, 0.625, 0.26], ["As", 0.885, 0.875, 0.26], ["Ga", 0.0, 0.0, 0.2229], ["In", 0.25, 0.25, 0.2229], ["Ga", 0.0, 0.5, 0.2229], ["In", 0.25, 0.75, 0.2229], ["Ga", 0.5, 0.0, 0.2229], ["In", 0.75, 0.25, 0.2229], ["Ga", 0.5, 0.5, 0.2229], ["In", 0.75, 0.75, 0.2229], ["As", 0.1151, 0.375, 0.1857], ["As", 0.385, 0.125, 0.1857], ["As", 0.1151, 0.875, 0.1857], ["As", 0.385, 0.625, 0.1857], ["As", 0.6151, 0.375, 0.1857], ["As", 0.885, 0.125, 0.1857], ["As", 0.6151, 0.875, 0.1857], ["As", 0.885, 0.625, 0.1857], ["Ga", 0.0, 0.25, 0.1486], ["In", 0.25, 0.0, 0.1486], ["Ga", 0.0, 0.75, 0.1486], ["In", 0.25, 0.5, 0.1486], ["Ga", 0.5, 0.25, 0.1486], ["In", 0.75, 0.0, 0.1486], ["Ga", 0.5, 0.75, 0.1486], ["In", 0.75, 0.5, 0.1486], ["As", 0.1151, 0.125, 0.1114], ["As", 0.385, 0.375, 0.1114], ["As", 0.1151, 0.625, 0.1114], ["As", 0.385, 0.875, 0.1114], ["As", 0.6151, 0.125, 0.1114], ["As", 0.885, 0.375, 0.1114], ["As", 0.6151, 0.625, 0.1114], ["As", 0.885, 0.875, 0.1114], ["Ga", 0.9944, 0.0013, 0.0726], ["In", 0.2482, 0.2477, 0.0726], ["Ga", 0.0015, 0.4977, 0.0774], ["In", 0.2521, 0.7555, 0.0745], ["Ga", 0.4995, 0.9994, 0.0723], ["In", 0.7632, 0.2303, 0.0724], ["Ga", 0.5013, 0.498, 0.0754], ["In", 0.7462, 0.7581, 0.0755], ["As", 0.1124, 0.3882, 0.0366], ["As", 0.369, 0.1109, 0.0344], ["As", 0.1329, 0.8889, 0.036], ["As", 0.4075, 0.642, 0.0389], ["As", 0.6039, 0.3606, 0.0386], ["As", 0.8939, 0.1172, 0.0324], ["As", 0.6356, 0.8902, 0.0341], ["As", 0.8906, 0.6269, 0.044], ["Ga", 0.033, 0.319, 0.9817], ["In", 0.2168, 0.0336, 0.9825], ["Ga", 0.0217, 0.741, 0.0102], ["In", 0.2624, 0.5234, 0.0079], ["Ga", 0.4701, 0.2516, 0.0003], ["In", 0.7357, 0.0174, 0.984], ["Ga", 0.5342, 0.7539, 0.0001], ["In", 0.7627, 0.4824, 0.0145], ["O", 0.5094, 0.9085, 0.4928], ["O", 0.4891, 0.8249, 0.9609], ["O", 0.646, 0.5401, 0.4503], ["O", 0.4413, 0.5584, 0.6441], ["O", 0.2544, 0.0144, 0.8634], ["O", 0.8843, 0.4914, 0.891], ["P", 0.474, 0.4269, 0.6404], ["P", 0.4549, 0.5567, 0.7603], ["P", 0.3013, 0.5124, 0.9267], ["P", 0.6414, 0.4611, 0.5271], ["O", 0.0591, 0.1747, 0.4667], ["O", 0.4427, 0.6353, 0.7319], ["O", 0.9896, 0.4734, 0.4117], ["P", 0.6707, 0.0379, 0.4149], ["P", 0.6571, 0.5787, 0.8011], ["O", 0.1381, 0.8209, 0.7044], ["P", 0.7266, 0.6209, 0.9502], ["O", 0.3422, 0.3947, 0.644], ["O", 0.6302, 0.828, 0.8776], ["P", 0.2936, 0.2911, 0.9619], ["P", 0.4915, 0.9943, 0.4676], ["O", 0.0611, 0.6763, 0.3894], ["P", 0.4122, 0.3987, 0.5147], ["O", 0.5105, 0.487, 0.5158], ["P", 0.886, 0.8716, 0.7428], ["O", 0.3008, 0.4638, 0.511], ["O", 0.7327, 0.184, 0.9634], ["P", 0.0557, 0.192, 0.4283], ["O", 0.5959, 0.3055, 0.8267], ["O", 0.0353, 0.4553, 0.9548], ["O", 0.2482, 0.2305, 0.8595], ["O", 0.2645, 0.5583, 0.6813], ["O", 0.4654, 0.4338, 0.7594], ["P", 0.2119, 0.1138, 0.8811], ["O", 0.1086, 0.4101, 0.6843], ["P", 0.1986, 0.2906, 0.828], ["P", 0.469, 0.9512, 0.953], ["O", 0.9615, 0.9508, 0.7604], ["O", 0.3887, 0.4173, 0.3873], ["O", 0.1105, 0.6391, 0.9793], ["O", 0.3217, 0.5836, 0.7839], ["O", 0.3374, 0.5608, 0.9602], ["P", 0.6305, 0.9373, 0.9015], ["O", 0.1197, 0.6218, 0.8522], ["O", 0.2563, 0.5801, 0.401], ["O", 0.3034, 0.4337, 0.4455], ["P", 0.8227, 0.2731, 0.9594], ["O", 0.5669, 0.3791, 0.9479], ["O", 0.2467, 0.8437, 0.416], ["O", 0.3777, 0.654, 0.4869], ["O", 0.5446, 0.0314, 0.9727], ["O", 0.603, 0.041, 0.4496], ["P", 0.5784, 0.5951, 0.4191], ["P", 0.0978, 0.5192, 0.8335], ["O", 0.9861, 0.6481, 0.9286], ["O", 0.5849, 0.0723, 0.3867], ["O", 0.6726, 0.5448, 0.9212], ["O", 0.3441, 0.9734, 0.9526], ["O", 0.0749, 0.2354, 0.8227], ["O", 0.5341, 0.6128, 0.7904], ["P", 0.3045, 0.5299, 0.6448], ["P", 0.1528, 0.5098, 0.7006], ["O", 0.4921, 0.421, 0.5984], ["O", 0.1675, 0.6038, 0.4834], ["O", 0.0453, 0.7381, 0.45], ["O", 0.4118, 0.9634, 0.4376], ["O", 0.6294, 0.3307, 0.4349], ["O", 0.1296, 0.7784, 0.5692], ["O", 0.1162, 0.5267, 0.7934], ["O", 0.4003, 0.2196, 0.429], ["O", 0.7288, 0.515, 0.7784], ["P", 0.3229, 0.9438, 0.4081], ["O", 0.5059, 0.9615, 0.9131], ["O", 0.2269, 0.8372, 0.5234], ["O", 0.6617, 0.0141, 0.8695], ["P", 0.0819, 0.7348, 0.724], ["O", 0.9677, 0.3048, 0.8724], ["O", 0.4406, 0.1118, 0.4822], ["O", 0.5287, 0.2035, 0.5875], ["O", 0.0706, 0.1218, 0.8759], ["O", 0.935, 0.8171, 0.9789], ["O", 0.8149, 0.5518, 0.9677], ["O", 0.9438, 0.2401, 0.949], ["O", 0.1698, 0.4138, 0.8448], ["O", 0.6094, 0.7174, 0.4173], ["O", 0.3948, 0.2125, 0.957], ["P", 0.2824, 0.6011, 0.5036], ["P", 0.3402, 0.4982, 0.4161], ["O", 0.7237, 0.9236, 0.4096], ["P", 0.0743, 0.5739, 0.9473], ["O", 0.9544, 0.571, 0.4819], ["P", 0.8971, 0.3878, 0.4169], ["O", 0.8898, 0.1339, 0.8396], ["O", 0.3988, 0.9005, 0.3785], ["O", 0.1738, 0.5664, 0.9213], ["O", 0.3685, 0.5225, 0.8963], ["P", 0.6528, 0.4104, 0.9231], ["O", 0.8224, 0.4204, 0.4489], ["O", 0.6274, 0.3822, 0.8857], ["O", 0.6397, 0.5187, 0.8381], ["O", 0.4502, 0.5784, 0.4259], ["O", 0.9607, 0.7477, 0.7375], ["O", 0.8938, 0.0122, 0.9577], ["O", 0.884, 0.715, 0.874], ["O", 0.7763, 0.8788, 0.8311], ["O", 0.1801, 0.2325, 0.9727], ["P", 0.2058, 0.5777, 0.7689], ["P", 0.8131, 0.7757, 0.8054], ["O", 0.6103, 0.5318, 0.3871], ["O", 0.7023, 0.5611, 0.537], ["O", 0.9424, 0.2674, 0.4257], ["O", 0.0314, 0.0856, 0.4087], ["O", 0.3584, 0.7874, 0.5766], ["O", 0.8282, 0.8932, 0.7106], ["O", 0.9752, 0.8673, 0.4033], ["O", 0.6868, 0.3954, 0.4946], ["O", 0.9252, 0.7283, 0.8099], ["P", 0.6905, 0.4137, 0.4551], ["O", 0.2022, 0.4943, 0.7379], ["P", 0.9021, 0.732, 0.9094], ["O", 0.2598, 0.2279, 0.4794], ["O", 0.2651, 0.3775, 0.9332], ["O", 0.1598, 0.693, 0.7563], ["P", 0.9829, 0.7437, 0.4141], ["O", 0.2037, 0.02, 0.477], ["O", 0.0956, 0.9425, 0.9542], ["O", 0.0365, 0.7418, 0.5125], ["O", 0.7093, 0.9387, 0.9303], ["O", 0.071, 0.6136, 0.704], ["O", 0.7852, 0.7201, 0.9308], ["O", 0.1513, 0.2626, 0.4147], ["O", 0.5635, 0.9082, 0.8178], ["P", 0.0414, 0.6569, 0.4822], ["P", 0.658, 0.3885, 0.8458], ["O", 0.6239, 0.3591, 0.5524], ["P", 0.0937, 0.8415, 0.5342], ["O", 0.7549, 0.135, 0.4158], ["O", 0.2647, 0.0529, 0.3992], ["O", 0.2555, 0.6352, 0.541], ["P", 0.6517, 0.9064, 0.8429], ["P", 0.1613, 0.1256, 0.4922], ["O", 0.5661, 0.3695, 0.6569], ["O", 0.2606, 0.3025, 0.7969], ["P", 0.9711, 0.9128, 0.9544], ["O", 0.7729, 0.3539, 0.93], ["O", 0.635, 0.6609, 0.9738], ["O", 0.7053, 0.6973, 0.8138], ["O", 0.2379, 0.5707, 0.6165], ["O", 0.339, 0.3608, 0.9929], ["O", 0.7883, 0.8204, 0.769], ["O", 0.822, 0.3795, 0.3864], ["O", 0.8645, 0.6944, 0.4162], ["O", 0.2299, 0.1426, 0.917], ["O", 0.4132, 0.3299, 0.5475], ["O", 0.4442, 0.3198, 0.4851], ["O", 0.026, 0.9427, 0.5341], ["O", 0.1336, 0.1602, 0.5263], ["P", 0.2595, 0.7624, 0.5569], ["P", 0.5179, 0.3179, 0.5756], ["O", 0.7924, 0.3721, 0.8442], ["P", 0.9021, 0.4159, 0.8627], ["O", 0.9714, 0.4692, 0.8321], ["P", 0.9926, 0.1872, 0.8514], ["P", 0.3788, 0.2162, 0.4658], ["O", 0.9476, 0.853, 0.9182], ["O", 0.8487, 0.3443, 0.9912]]}, "structure_after_r2scan": {"lattice_angstrom": [[11.782, 0.0, 0.0], [0.0, 11.782, 0.0], [0.0, 0.0, 39.645]], "sites_fractional": [["Ga", 0.0115, 0.9895, 0.3733], ["In", 0.2926, 0.2406, 0.388], ["Ga", 0.0107, 0.5342, 0.3695], ["In", 0.2449, 0.737, 0.377], ["Ga", 0.4989, 0.9989, 0.356], ["In", 0.7404, 0.2263, 0.3696], ["Ga", 0.4938, 0.4838, 0.3588], ["In", 0.7378, 0.7814, 0.383], ["As", 0.1261, 0.375, 0.3423], ["As", 0.3785, 0.1438, 0.3326], ["As", 0.1246, 0.8683, 0.3351], ["As", 0.3833, 0.6334, 0.3329], ["As", 0.6181, 0.3564, 0.3305], ["As", 0.8909, 0.1145, 0.3349], ["As", 0.6238, 0.8647, 0.3309], ["As", 0.8689, 0.6426, 0.3373], ["Ga", 0.0072, 0.2579, 0.2998], ["In", 0.2484, 0.0015, 0.2974], ["Ga", 0.9964, 0.7494, 0.2978], ["In", 0.2448, 0.4957, 0.2986], ["Ga", 0.4976, 0.2485, 0.2936], ["In", 0.7542, 0.0011, 0.296], ["Ga", 0.4997, 0.7477, 0.2951], ["In", 0.7541, 0.5035, 0.298], ["As", 0.1151, 0.125, 0.26], ["As", 0.385, 0.375, 0.26], ["As", 0.1151, 0.625, 0.26], ["As", 0.385, 0.875, 0.26], ["As", 0.6151, 0.125, 0.26], ["As", 0.885, 0.375, 0.26], ["As", 0.6151, 0.625, 0.26], ["As", 0.885, 0.875, 0.26], ["Ga", 0.0, 0.0, 0.2229], ["In", 0.25, 0.25, 0.2229], ["Ga", 0.0, 0.5, 0.2229], ["In", 0.25, 0.75, 0.2229], ["Ga", 0.5, 0.0, 0.2229], ["In", 0.75, 0.25, 0.2229], ["Ga", 0.5, 0.5, 0.2229], ["In", 0.75, 0.75, 0.2229], ["As", 0.1151, 0.375, 0.1857], ["As", 0.385, 0.125, 0.1857], ["As", 0.1151, 0.875, 0.1857], ["As", 0.385, 0.625, 0.1857], ["As", 0.6151, 0.375, 0.1857], ["As", 0.885, 0.125, 0.1857], ["As", 0.6151, 0.875, 0.1857], ["As", 0.885, 0.625, 0.1857], ["Ga", 0.0, 0.25, 0.1486], ["In", 0.25, 0.0, 0.1486], ["Ga", 0.0, 0.75, 0.1486], ["In", 0.25, 0.5, 0.1486], ["Ga", 0.5, 0.25, 0.1486], ["In", 0.75, 0.0, 0.1486], ["Ga", 0.5, 0.75, 0.1486], ["In", 0.75, 0.5, 0.1486], ["As", 0.1151, 0.125, 0.1114], ["As", 0.385, 0.375, 0.1114], ["As", 0.1151, 0.625, 0.1114], ["As", 0.385, 0.875, 0.1114], ["As", 0.6151, 0.125, 0.1114], ["As", 0.885, 0.375, 0.1114], ["As", 0.6151, 0.625, 0.1114], ["As", 0.885, 0.875, 0.1114], ["Ga", 0.997, 0.0025, 0.0715], ["In", 0.2558, 0.2424, 0.0722], ["Ga", 0.002, 0.4979, 0.0782], ["In", 0.246, 0.762, 0.073], ["Ga", 0.4949, 0.0079, 0.0722], ["In", 0.7578, 0.2337, 0.0712], ["Ga", 0.5004, 0.4972, 0.0754], ["In", 0.7448, 0.7593, 0.0756], ["As", 0.112, 0.3838, 0.0394], ["As", 0.3672, 0.1041, 0.0323], ["As", 0.129, 0.8966, 0.0311], ["As", 0.3977, 0.6392, 0.0397], ["As", 0.5896, 0.3536, 0.0383], ["As", 0.8968, 0.121, 0.0317], ["As", 0.6302, 0.8919, 0.0356], ["As", 0.8889, 0.6262, 0.0453], ["Ga", 0.0103, 0.2995, 0.9905], ["In", 0.1744, 0.0247, 0.9669], ["Ga", 0.0108, 0.7418, 0.01], ["In", 0.2572, 0.5148, 0.0078], ["Ga", 0.469, 0.2318, 0.9905], ["In", 0.7387, 0.006, 0.9864], ["Ga", 0.5196, 0.7574, 0.0036], ["In", 0.7521, 0.48, 0.0212], ["O", 0.508, 0.9106, 0.4936], ["O", 0.4849, 0.8313, 0.9644], ["O", 0.6463, 0.5558, 0.4514], ["O", 0.4074, 0.5967, 0.6463], ["O", 0.2127, 0.9542, 0.8791], ["O", 0.8832, 0.4384, 0.8923], ["P", 0.4701, 0.4755, 0.6447], ["P", 0.419, 0.4892, 0.76], ["P", 0.2654, 0.4979, 0.9259], ["P", 0.6311, 0.4975, 0.5261], ["O", 0.0626, 0.1428, 0.4651], ["O", 0.4104, 0.5616, 0.7301], ["O", 0.9835, 0.4817, 0.4148], ["P", 0.6716, 0.0477, 0.4171], ["P", 0.6166, 0.5299, 0.8017], ["O", 0.1228, 0.7999, 0.7152], ["P", 0.6906, 0.5999, 0.9549], ["O", 0.3468, 0.4153, 0.6459], ["O", 0.6042, 0.8077, 0.8835], ["P", 0.2662, 0.2813, 0.9636], ["P", 0.4947, 0.9993, 0.4691], ["O", 0.0589, 0.685, 0.3923], ["P", 0.4017, 0.4182, 0.5181], ["O", 0.4991, 0.5051, 0.5126], ["P", 0.8507, 0.8494, 0.7485], ["O", 0.2872, 0.4778, 0.5152], ["O", 0.7182, 0.1741, 0.9699], ["P", 0.057, 0.197, 0.4298], ["O", 0.5609, 0.2572, 0.836], ["O", 0.0151, 0.4439, 0.9636], ["O", 0.1995, 0.1667, 0.863], ["O", 0.2283, 0.5592, 0.6802], ["O", 0.4314, 0.3673, 0.7634], ["P", 0.1537, 0.06, 0.8853], ["O", 0.0713, 0.4097, 0.6752], ["P", 0.1654, 0.2233, 0.8284], ["P", 0.4569, 0.9548, 0.9548], ["O", 0.9115, 0.9182, 0.7733], ["O", 0.3901, 0.4234, 0.392], ["O", 0.0894, 0.6359, 0.9797], ["O", 0.285, 0.5218, 0.7819], ["O", 0.3104, 0.5491, 0.9584], ["P", 0.6148, 0.924, 0.9036], ["O", 0.0942, 0.5597, 0.8474], ["O", 0.2533, 0.5832, 0.4049], ["O", 0.3119, 0.4471, 0.4512], ["P", 0.8063, 0.2648, 0.9644], ["O", 0.54, 0.3335, 0.9527], ["O", 0.255, 0.8453, 0.4196], ["O", 0.3387, 0.6736, 0.4884], ["O", 0.5287, 0.0413, 0.9735], ["O", 0.6087, 0.0472, 0.4528], ["P", 0.5773, 0.6078, 0.42], ["P", 0.0691, 0.4563, 0.8296], ["O", 0.947, 0.6232, 0.9332], ["O", 0.5819, 0.0773, 0.3897], ["O", 0.6253, 0.5164, 0.9297], ["O", 0.331, 0.9661, 0.955], ["O", 0.0405, 0.1738, 0.8212], ["O", 0.4935, 0.5548, 0.7899], ["P", 0.2817, 0.5386, 0.6445], ["P", 0.1157, 0.5003, 0.6957], ["O", 0.4995, 0.4697, 0.6035], ["O", 0.1332, 0.5988, 0.4922], ["O", 0.0388, 0.7391, 0.4535], ["O", 0.4215, 0.9757, 0.4372], ["O", 0.6121, 0.344, 0.4409], ["O", 0.076, 0.75, 0.5747], ["O", 0.0838, 0.4589, 0.7893], ["O", 0.3905, 0.2292, 0.4352], ["O", 0.6941, 0.4629, 0.7816], ["P", 0.3249, 0.9483, 0.4103], ["O", 0.4927, 0.9622, 0.9151], ["O", 0.1733, 0.8506, 0.536], ["O", 0.6469, 0.9874, 0.8695], ["P", 0.053, 0.7119, 0.7296], ["O", 0.9326, 0.2443, 0.871], ["O", 0.4444, 0.1148, 0.4857], ["O", 0.5369, 0.2532, 0.5939], ["O", 0.0214, 0.0549, 0.8728], ["O", 0.9038, 0.8024, 0.9799], ["O", 0.7832, 0.5353, 0.9716], ["O", 0.9247, 0.2315, 0.9533], ["O", 0.1402, 0.3504, 0.8419], ["O", 0.6076, 0.7301, 0.4177], ["O", 0.3549, 0.1959, 0.9532], ["P", 0.2548, 0.613, 0.5077], ["P", 0.342, 0.5068, 0.4202], ["O", 0.7299, 0.9362, 0.4113], ["P", 0.0458, 0.5592, 0.951], ["O", 0.9227, 0.5802, 0.4827], ["P", 0.8976, 0.3892, 0.4202], ["O", 0.8454, 0.0839, 0.8357], ["O", 0.3973, 0.9067, 0.3797], ["O", 0.1377, 0.5507, 0.9225], ["O", 0.3297, 0.502, 0.895], ["P", 0.6228, 0.3818, 0.9285], ["O", 0.8131, 0.4236, 0.4494], ["O", 0.5998, 0.3555, 0.8914], ["O", 0.6001, 0.4756, 0.8401], ["O", 0.4493, 0.5936, 0.4279], ["O", 0.9336, 0.7269, 0.7427], ["O", 0.8888, 0.9962, 0.9552], ["O", 0.8469, 0.6653, 0.8763], ["O", 0.7398, 0.829, 0.833], ["O", 0.1565, 0.2217, 0.9767], ["P", 0.1697, 0.5264, 0.7664], ["P", 0.7685, 0.727, 0.8052], ["O", 0.6087, 0.5392, 0.389], ["O", 0.6808, 0.6061, 0.5328], ["O", 0.9516, 0.2811, 0.4363], ["O", 0.0233, 0.1154, 0.4025], ["O", 0.295, 0.7928, 0.5901], ["O", 0.8041, 0.8758, 0.7155], ["O", 0.991, 0.8819, 0.4088], ["O", 0.6863, 0.4208, 0.4975], ["O", 0.8753, 0.6702, 0.8112], ["P", 0.6833, 0.4277, 0.4574], ["O", 0.1629, 0.4611, 0.732], ["P", 0.8631, 0.6969, 0.9108], ["O", 0.2522, 0.2119, 0.4864], ["O", 0.2285, 0.3659, 0.9354], ["O", 0.1215, 0.646, 0.7609], ["P", 0.9837, 0.7556, 0.4165], ["O", 0.2236, 0.0023, 0.4735], ["O", 0.0727, 0.8881, 0.9496], ["O", 0.9994, 0.7486, 0.5145], ["O", 0.6936, 0.9304, 0.9324], ["O", 0.0366, 0.6017, 0.7046], ["O", 0.7449, 0.6925, 0.9321], ["O", 0.1563, 0.2708, 0.421], ["O", 0.5266, 0.8754, 0.8237], ["P", 0.0139, 0.6613, 0.4853], ["P", 0.6238, 0.3496, 0.8504], ["O", 0.62, 0.4079, 0.5555], ["P", 0.0388, 0.8336, 0.5439], ["O", 0.7512, 0.1487, 0.4179], ["O", 0.2617, 0.0557, 0.4022], ["O", 0.2359, 0.6463, 0.5456], ["P", 0.623, 0.8728, 0.8459], ["P", 0.1637, 0.0945, 0.4909], ["O", 0.5655, 0.4426, 0.6648], ["O", 0.2416, 0.2193, 0.8002], ["P", 0.9449, 0.8829, 0.9516], ["O", 0.7473, 0.3424, 0.9359], ["O", 0.6069, 0.6482, 0.9794], ["O", 0.656, 0.6531, 0.8127], ["O", 0.2119, 0.5623, 0.6153], ["O", 0.3268, 0.3477, 0.9922], ["O", 0.747, 0.7786, 0.77], ["O", 0.8335, 0.3664, 0.3883], ["O", 0.8622, 0.7152, 0.4174], ["O", 0.1464, 0.108, 0.9209], ["O", 0.4111, 0.3736, 0.5546], ["O", 0.4258, 0.3183, 0.4943], ["O", 0.9591, 0.9236, 0.5493], ["O", 0.1201, 0.1007, 0.5249], ["P", 0.2098, 0.7627, 0.5659], ["P", 0.5213, 0.3651, 0.5806], ["O", 0.758, 0.3346, 0.8486], ["P", 0.8782, 0.3642, 0.8633], ["O", 0.9422, 0.4073, 0.8304], ["P", 0.95, 0.1306, 0.8482], ["P", 0.3713, 0.2157, 0.4717], ["O", 0.9036, 0.8219, 0.9173], ["O", 0.832, 0.3372, 0.996]]}, "definitions": "The barrier for holes is the channel's valence edge less the insulator's, and that for electrons is the insulator's conduction edge less the channel's. By our own rule, the glass's valence edge passes over one filled level for every 20 anions, which in oxides usually puts it 0.2 to 0.7 eV under the highest, and with nitrogen can put it further. Its conduction edge passes over up to as many empty levels that are spread over fewer than ten atoms.", "notes_on_the_results": {"why_null": "Most of this design's stacks have no gap, so charge can cross their interfaces and pin the line-up. The mean barriers are left null, as are those of each stack with no gap."}, "run_times": ["r²SCAN and HSE06 on the channel's crystal in our DFT code (8 atoms): 279 s on 16 vCPUs (AMD EPYC).", "melt, quench and vibrations of the glass with PET-MAD, 6 runs (112 atoms): 2,227 to 4,585 s each on 4 vCPUs (AMD EPYC).", "r²SCAN relaxation of the glass in our DFT code, 6 runs (112 atoms): 419 to 1,302 s each on 16 vCPUs (AMD EPYC, Intel Xeon).", "levels of the glass in our DFT code, once with HSE06 and twice with dielectric-dependent PBE0, 6 runs (112 atoms): 231 to 445 s each on 16 vCPUs (AMD EPYC, Intel Xeon).", "melt and quench of the insulator on the channel with PET-MAD, 10 runs (254 atoms): 697 to 2,244 s each on 16 vCPUs (AMD EPYC, Intel Xeon).", "r²SCAN relaxation of the stack in our DFT code, 10 runs (254 atoms): 614 to 1,722 s each on 16 vCPUs (Intel Xeon)."]}